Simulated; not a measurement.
{"formula": "Eu4BiI5", "space_group": "C2/m", "property": "refractive index and optical absorption", "method": {"name": "r²SCAN+rVV10 by independent particles, moved to HSE06's gap, without excitons, local fields, phonons or spin–orbit coupling", "program": "dft", "known_error": "We have no test on magnets, and in our tests on 54 other crystals with direct gaps over 1.2 eV, it missed the refractive index measured below the gap by 3% on average."}, "notes": ["Spin–orbit coupling, which is left out, may change the gap and this spectrum.", "The onsets share the error of HSE06's gap. In our tests on three rock-salt chalcogenides of divalent europium, HSE06's gap was 1 to 1.5 eV narrower than the measured one, and we have no test on its other compounds.", "The remaining notes are on the crystal's structure and ground state.", "r²SCAN can make the volume of a compound of divalent Eu 5% too small.", "r²SCAN puts europium's filled 4f states too high, so the real gap may be much wider than r²SCAN's.", "The ground state's band edges weren't searched for again with spin–orbit coupling, so its gap with that may be too wide. The ground state's two gaps alone don't show whether spin–orbit coupling has inverted the bands.", "With spin–orbit coupling a gap in r²SCAN+rVV10 is usually too narrow, unless the bands are inverted, so it needn't be nearer the real one than the gap without.", "r²SCAN+rVV10 can choose the wrong magnetic order, or give one to a crystal that really has none."], "caution": "Some of these results are doubtful; see the notes after them.", "structure": {"cell": {"a": 20.224, "b": 4.671, "c": 9.156, "beta": 105.29}, "sites": [["Eu", "4i", 0.165, 0, 0.1003], ["Eu", "4i", 0.4954, 0, 0.7534], ["Bi", "2a", 0, 0, 0], ["I", "2c", 0, 0, 0.5], ["I", "4i", 0.3329, 0, 0.1576], ["I", "4i", 0.3282, 0, 0.6518]], "relaxed_in": "r²SCAN+rVV10", "starting_structure": "a guess, made by putting other elements into another crystal's structure, and relaxing or resizing it with learned potentials"}, "values": {"refractive_index_at_long_wavelengths": 2.29, "electronic_permittivity": 5.24, "refractive_index_at_589_nm": 2.41, "refractive_index_at_589_nm_by_polarisation": {"perpendicular to the ab plane": 2.3, "along b": 2.36, "along a": 2.55}, "birefringence_at_long_wavelengths": 0.163, "birefringence_at_589_nm": 0.248, "abbe_number": null, "onset_of_direct_absorption_at_1_per_μm_eV": 1.54, "onset_above_band_gap_eV": 0.05, "onset_of_direct_absorption_at_10_per_μm_eV": 2.66, "direct_absorption_at_589_nm_per_μm": 8.5, "efficiency_of_an_ideal_solar_cell_0.5_μm_thick_by_direct_absorption_percent": 30.2}, "ground_state": {"method": "r²SCAN+rVV10", "program": "dft", "energy_above_hull_meV_per_atom": 8, "magnetic_order": "antiferromagnetic"}, "notes_on_the_results": {"notes": ["Every transition is moved up by 1.15 eV, which makes the least direct gap 1.54 eV, as in HSE06. The band gap in HSE06 is 1.49 eV, and without phonons nothing is absorbed between the two.", "The transition across r²SCAN+rVV10's least direct gap is weak: its Kane energy 2|p|²/m is 0.25 eV, as a mean over polarisations. The first transition at that point whose mean Kane energy is 1 eV or more lies 2.31 eV higher.", "Some polarisation reaches 1 per μm at 1.54 eV, and at 1.82 eV all of them do, a spread of 0.29 eV. The first polarisation lies along b and the last at 27° from a, 90° apart.", "Up to 9 eV, the mean ε₂, smoothed by 0.1 eV, has peaks of 1.9 at 2.2 eV, 3.5 at 4.1 eV and 6.3 at 8.0 eV.", "Light of 589 nm lies above the direct gap, so the index there is the real part of a complex one, which we haven't tested and which can change fast with the wavelength. The mean index doesn't rise from 656 nm to 486, where it is 2.40 and 2.27, so it has no Abbe number.", "Sunlight (AM1.5G) offers 29.4 mA/cm² above the band gap of 1.49 eV, of which a film 500 nm thick on a mirror, with no reflection at its front, absorbs 27.6. With only the radiative loss of a perfect absorber with that gap, a film's efficiency would be 30.2%. That is as uncertain as the absorption near the edge.", "The shift exceeds the gap that it corrects, so the strength of the absorption near the edge is uncertain. Where that absorption is strong, the index is uncertain too, even at long wavelengths. In a magnet one shift for all transitions is crude, and those within an ion's own shell, which colour many such crystals, are missing. With Bi, spin–orbit coupling could lower the edge by anything from almost nothing to about 1.2 eV, and no value from this spectrum is corrected for that. If p, d or f levels of Bi and I form a band edge, spin–orbit coupling mixes them, which can brighten a weak or forbidden transition, though not one that parity forbids, and can shrink the spread between polarisations. r²SCAN+rVV10 misplaces the f levels of Eu, so the transitions from or to them are unreliable."]}, "run_times": {"this_property": ["HSE06 single point with band energies (20 atoms, 12 k-points, bands at 3 k-points, spin-polarised): 97 s on 32 vCPUs (Intel Xeon).", "r²SCAN+rVV10 single point with independent-particle optics (20 atoms, 135 k-points, 402 bands, k·p interpolation between the k-points, spin-polarised): 11 min on 16 vCPUs (Intel Xeon).", "r²SCAN+rVV10 single point with independent-particle optics (20 atoms, 135 k-points, 1 k-point for the optics, 124 empty bands, spin-polarised): 4.1 min on 16 vCPUs (Intel Xeon).", "Together these used 5.0 vCPU-hours."]}}